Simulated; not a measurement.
{"formula": "TlErCr2O8", "space_group": "P-3m1", "property": "electric field gradients and quadrupole couplings", "method": {"name": "r²SCAN", "program": "our DFT code", "known_error": "In our tests on 74 crystals, 83 quadrupole couplings of various elements lay typically 10% from the measured ones, and within 25% four times in five, though small ones can be far off."}, "notes": ["The gradients are for atoms at rest. Vzz is the tensor's principal value of largest size. A coupling is the size of eQVzz/h, for the isotope's tabulated quadrupole moment Q (Stone, IAEA, INDC(NDS)-0833, 2021). A site's number counts its element's sites in the structure's order.", "Spin–orbit coupling is left out, which can move the gradients at and beside Tl. In our tests it moved some heavy elements' by next to nothing, and Bi's in Bi₂Se₃ by over half.", "We haven't compared a gradient at Tl with measurement, so the known error doesn't cover it.", "Any hyperfine field from the 4f moments of Er is left out.", "The remaining notes are on the crystal's structure and ground state.", "Er is calculated as trivalent, with its 4f electrons held in the core, so their moment and levels are left out. Its PAW file is pslibrary's, regenerated with an added f projector that was set by agreement with VASP.", "The gap in r²SCAN is usually too narrow, but the 4f levels that are left out, above all Pr's and Tb's, can really lie inside a wide gap, and make the real one narrower still.", "The ground state's values with spin–orbit coupling are our DFT code's without it, plus the changes that VASP finds in r²SCAN, since our DFT code can't add it with our PAW files that hold 4f electrons in the core."], "values": {"sites": {"Tl": {"Vzz_1e21_V_per_m2": -10.2, "asymmetry": 0.0}, "Er": {"Vzz_1e21_V_per_m2": null}, "Cr": {"Vzz_1e21_V_per_m2": -0.65, "asymmetry": 0.0, "isotope": "53Cr", "quadrupole_coupling_size_MHz": 2.35, "highest_NQR_line_MHz": 1.18}, "O1": {"Vzz_1e21_V_per_m2": 1.88, "asymmetry": 0.0, "Vzz_axis": "along c (towards a neighbouring Cr)", "isotope": "17O", "quadrupole_coupling_size_MHz": 1.17, "highest_NQR_line_MHz": 0.35}, "O2": {"Vzz_1e21_V_per_m2": 3.71, "asymmetry": 0.41, "Vzz_axis": "towards a neighbouring Cr", "isotope": "17O", "quadrupole_coupling_size_MHz": 2.3, "highest_NQR_line_MHz": 0.668}}}, "structure": {"cell": {"a": 5.701, "c": 7.558}, "sites": [["Tl", "1a", 0, 0, 0], ["Er", "1b", 0, 0, 0.5], ["Cr", "2d", "1/3", "2/3", 0.2467], ["O", "2d", "1/3", "2/3", 0.0358], ["O", "6i", 0.175, 0.825, 0.3182]], "relaxed_in": "r²SCAN", "starting_structure": "a calculated one from the Alexandria database"}, "ground_state": {"method": "r²SCAN", "program": "our DFT code", "energy_above_hull_meV_per_atom": 0, "magnetic_order_without_4f_moments": "none"}, "notes_on_the_results": {"notes": ["In 10²¹ V/m², Vzz comes out as −9.27 (asymmetry 0.00) at Er. That isn't given as a value, since the 4f electrons are frozen as a round shell, which leaves out their own gradient.", "By Löwdin's projections, O1's p orbital along the axis of Vzz holds 1.48 electrons, and the two across it 1.56 each on average; O2's p orbital along the axis of Vzz holds 1.52 electrons, and the two across it 1.64 each on average. These counts move charge from anions to cations, so they compare only between sites with like neighbours, and to about 0.03 electron. In our tests an imbalance of under 0.2 electron followed the gradient poorly."]}, "run_times": {"this_property": ["Our DFT code, r²SCAN single point with electric field gradients (12 atoms, 240 k-points): 14 s on 4 vCPUs (Intel Xeon).", "Our DFT code, r²SCAN single point (12 atoms, 240 k-points): 27 s on 4 vCPUs (Intel Xeon).", "Together these used 2.7 vCPU-minutes."]}}